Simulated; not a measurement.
{"formula": "Cs2KCmF6", "space_group": "P-1", "property": "relaxed structure and formation energy", "method": {"name": "r²SCAN", "program": "dft", "known_error": "On compounds of Pa to Cm in our tests, with or without rVV10, it missed over 50 measured formation enthalpies by 0.07 to 0.08 eV per atom and 147 volumes by 2.2% on average."}, "notes": ["DFT took every step of the relaxation. No distortion of lower symmetry was looked for, except any that an order of spins or orbitals brings, so the crystal may be unstable against one.", "The values with spin–orbit coupling rest on a further run, with no atom moved and the spins started along c. All the others leave it out. With Pa to Cm we haven't tested the coupling's effect on the formation energy against measurement, and it can differ much between functionals and between programs.", "The hull is built from a list of measured and predicted phases of these elements, in the same method. Most of those were relaxed by a learned potential and then loosely by DFT, which in a few left the potential's cell as it was.", "In our tests the cohesive energies of Th to Cm missed by up to 1 eV per atom.", "The density takes Cm's mass number as 247.", "A label such as F1 counts that element's sites, in the structure's order.", "Nearly all the compounds of Cm from which the hull is built are copies of like elements' compounds, so a missing competing phase is likelier than usual.", "Curium has no stable isotope, so this crystal is radioactive.", "The gap of a halide in r²SCAN is typically 25 to 35% too narrow, by our tests.", "With spin–orbit coupling a gap in r²SCAN is usually too narrow, so it needn't be nearer the real one than the gap without.", "r²SCAN can choose the wrong magnetic order, or give one to a crystal that really has none."], "caution": "Some of these results are doubtful; see the notes after them.", "values": {"formation_energy_eV_per_atom": -3.463, "energy_above_hull_meV_per_atom": 9, "cohesive_energy_eV_per_atom": 4.59, "band_gap_eV": 4.38, "gap_is_direct": true, "least_direct_gap_eV": 4.38, "density_g_per_cm3": 5.03, "volume_Å3_per_atom": 21.98, "magnetic_order": "ferromagnetic", "kind_of_order_is_decided_in_this_method": false, "net_moment_μB_per_formula_unit": 7.0, "formation_energy_with_spin_orbit_eV_per_atom": -3.454, "band_gap_with_spin_orbit_eV": 3.66, "dimensions_of_bonding": 3, "is_polar": false, "nearest_neighbours_Å": {"Cm–F": 2.27, "K–F": 2.59, "Cs–F": 3.05}, "neighbours": {"Cs": "12 F at 3.05 to 3.81 Å [distorted CsF₁₂ cuboctahedron]", "K": "6 F (4 at 2.59 and 2 at 2.60 Å) [KF₆ octahedron]", "Cm": "6 F at 2.27 Å [CmF₆ octahedron]", "F1": "1 Cm at 2.27 Å, 1 K at 2.59 Å and 4 Cs (2 at 3.06 to 3.08 and 2 at 3.77 to 3.79 Å)", "F2": "1 Cm at 2.27 Å, 1 K at 2.60 Å and 4 Cs (1 at 3.30, 1 at 3.31 and 2 at 3.42 Å)", "F3": "1 Cm at 2.27 Å, 1 K at 2.59 Å and 4 Cs (2 at 3.05 to 3.10 and 2 at 3.75 to 3.81 Å)"}, "lowest_mixture_of_other_formulas": [{"formula": "KCmF4", "space_group": "Pnma", "share_of_atoms": 0.6, "formation_energy_eV_per_atom": -3.882, "structure_is_by_analogy": true}, {"formula": "CsF", "space_group": "Fm-3m", "share_of_atoms": 0.4, "formation_energy_eV_per_atom": -2.856, "structure_is_from": "the Materials Project"}], "energy_above_that_mixture_meV_per_atom": 9}, "structure": {"cell": {"a": 6.719, "b": 6.72, "c": 6.791, "alpha": 60.52, "beta": 60.4, "gamma": 89.99}, "sites": [["Cs", "2i", 0.2483, 0.7483, 0.5001], ["K", "1a", 0, 0, 0], ["Cm", "1e", 0.5, 0.5, 0], ["F", "2i", 0.2144, 0.3219, 0.9979], ["F", "2i", 0.2596, 0.2736, 0.4671], ["F", "2i", 0.326, 0.7917, 0.9898]], "relaxed_in": "r²SCAN", "before_relaxation": {"source": "a guess, made by putting other elements into another crystal's structure, with its cell estimated from like compounds, by learned potentials and a fit to DFT's volumes", "space_group": "P-1", "cell": {"a": 6.726, "b": 6.727, "c": 6.767, "alpha": 60.33, "beta": 60.29, "gamma": 89.97}, "sites": [["Cs", "2i", 0.25, 0.7481, 0.4987], ["K", "1a", 0, 0, 0], ["Cm", "1e", 0.5, 0.5, 0], ["F", "2i", 0.2289, 0.3097, 0.9997], ["F", "2i", 0.2626, 0.2837, 0.4613], ["F", "2i", 0.3171, 0.779, 0.9854]]}}, "notes_on_the_results": {"notes": ["The lowest orders that were compared lie within 1 meV per magnetic atom of each other, so in this method the crystal would order only below about 10 K, if at all, unless other pairs of spins couple more strongly.", "The formation energy is relative to bcc Cs, bcc K, antiferromagnetic distorted double hcp Cm and F₂ molecules.", "Another structure of this formula, one built by analogy with a form of Cs₂KPrF₆, in space group Fm-3m, lies 8 meV per atom above the crystal.", "The relaxed crystal is itself among the listed phases, one built by analogy with a form of Cs₂KGdF₆.", "The magnetic order is undecided, since the lowest states are too close to rank with confidence.", "The gap depends on the order: in r²SCAN and on the same k-points, another state, with opposed spins and no net moment, has a gap that is 0.07 eV wider.", "The band gap is direct, at Γ. Both edges of the gap belong to the majority spin."]}, "run_times": {"relaxation_and_ground_state": ["r²SCAN single point, 5 runs (10 atoms, spin-polarised): from 41 s (48 k-points, light settings) to 55 s (48 k-points) on 4 vCPUs (Intel Xeon), summing to 3.9 min.", "r²SCAN single point, 7 runs (20 atoms, spin-polarised, light settings): from 8 s to 15 s (both of those: 24 k-points) on 16 vCPUs, summing to 79 s.", "r²SCAN relaxation, 4 runs (spin-polarised): from 62 s (20 atoms, 96 k-points, 2 steps) to 3.2 min (10 atoms, 48 k-points, 20 steps) on 16 vCPUs (Intel Xeon), summing to 7.2 min.", "r²SCAN single point with band energies, 2 runs (10 atoms, 192 k-points, spin-polarised): 39 s (bands at 7 k-points) and 40 s (bands at 113 k-points) on 16 vCPUs (Intel Xeon).", "r²SCAN single point with band energies (10 atoms, 3×3×3 k-mesh, bands at 17 k-points, spin-polarised): 37 s on 4 vCPUs (Intel Xeon).", "r²SCAN+SOC single point with band energies, 2 runs (10 atoms, 3×3×3 k-mesh): 57 s (bands at 17 k-points) and 3.1 min (with a search for the band edges over many further k-points) on 16 vCPUs (Intel Xeon).", "Together these used 4.0 vCPU-hours."]}}